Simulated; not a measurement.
{"formula": "CsCrW2O8", "space_group": "P-3m1", "property": "altermagnetism and spin splitting", "method": {"name": "r²SCAN+U (U = 1 eV on Cr and 3 eV on W)", "program": "dft", "known_error": "Its classing of a given order agreed with a second analysis for all 137 antiferromagnets in our tests, so it is as sure as the calculated order and structure."}, "notes": ["These values belong to the calculated collinear order, which may well not be the real one, and another order would have others.", "The values leave out spin–orbit coupling.", "The remaining notes are on the crystal's structure and ground state.", "In our tests on oxides, the gap in r²SCAN with a U missed measured ones by 0.5 eV on average, and was about as often too wide as too narrow.", "r²SCAN+U can choose the wrong magnetic order, or give one to a crystal that really has none."], "structure": {"cell": {"a": 5.703, "c": 8.042}, "sites": [["Cs", "1a", 0, 0, 0], ["Cr", "1b", 0, 0, 0.5], ["W", "2d", "1/3", "2/3", 0.2899], ["O", "2d", "1/3", "2/3", 0.0734], ["O", "6i", 0.161, 0.839, 0.3574]], "relaxed_in": "r²SCAN+U (U = 1 eV on Cr and 3 eV on W)", "starting_structure": "a calculated one from the Open Quantum Materials Database"}, "values": {"is_altermagnet": false, "largest_spin_moment_within_a_sphere_μB": 2.39}, "ground_state": {"method": "r²SCAN+U", "program": "dft", "energy_above_hull_meV_per_atom": 46, "magnetic_order": "antiferromagnetic"}, "notes_on_the_results": {"notes": ["In the calculated order, spins are opposed in 2/3 of the Cr–Cr pairs at 5.70 Å and in all at 8.04 Å. The real crystal's pattern can be another.", "It isn't an altermagnet, since a translation takes one spin's atoms to the other's, which makes the two spins' bands the same at every k-point. None of the orders that were searched is one."]}}